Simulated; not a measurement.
{"formula": "C5H6AgNO3", "space_group": "P2_1/c", "property": "electric field gradients and quadrupole couplings", "method": {"name": "r²SCAN+rVV10", "program": "dft", "known_error": "In our tests on 74 crystals, 83 quadrupole couplings of various elements lay typically 10% from the measured ones, and within 25% four times in five, though small ones can be far off."}, "notes": ["The gradients are for atoms at rest. Vzz is the tensor's principal value of largest size. A coupling is the size of eQVzz/h, for the isotope's tabulated quadrupole moment Q (Stone, IAEA, INDC(NDS)-0833, 2021). A site's number counts its element's sites in the structure's order.", "Our tests had no ²H, and no ¹⁴N in a molecule. Where water or a CH₃, NH₃ or NH₄ group turns, a measured coupling is an average, and can be far smaller.", "The remaining notes are on the crystal's structure and ground state.", "r²SCAN+rVV10 puts Cu's and Ag's filled d levels too high, so such a compound's gap is typically 0.6 to 1.1 eV too narrow, and can close."], "caution": "Some of these results are doubtful; see the notes after them.", "values": {"sites": {"Ag": {"Vzz_1e21_V_per_m2": -12.4, "asymmetry": 0.82}, "C1": {"Vzz_1e21_V_per_m2": 0.7, "asymmetry": 0.78}, "C2": {"Vzz_1e21_V_per_m2": 3.82, "asymmetry": 0.48}, "C3": {"Vzz_1e21_V_per_m2": 1.54, "asymmetry": 0.78}, "C4": {"Vzz_1e21_V_per_m2": 3.99, "asymmetry": 0.45}, "C5": {"Vzz_1e21_V_per_m2": 2.62, "asymmetry": 0.39}, "O1": {"Vzz_1e21_V_per_m2": -13.7, "asymmetry": 0.43, "isotope": "17O", "quadrupole_coupling_size_MHz": 8.47, "highest_NQR_line_MHz": 2.46}, "O2": {"Vzz_1e21_V_per_m2": -11.3, "asymmetry": 0.84, "isotope": "17O", "quadrupole_coupling_size_MHz": 7.02, "highest_NQR_line_MHz": 1.91}, "O3": {"Vzz_1e21_V_per_m2": -10.0, "asymmetry": 0.92, "isotope": "17O", "quadrupole_coupling_size_MHz": 6.21, "highest_NQR_line_MHz": 1.67}, "N": {"Vzz_1e21_V_per_m2": -7.22, "asymmetry": 0.27, "Vzz_axis": "at 89° to the line to its nearest atom, an H", "isotope": "14N", "quadrupole_coupling_size_MHz": 3.57, "highest_NQR_line_MHz": 2.92}, "H1": {"Vzz_1e21_V_per_m2": 2.72, "asymmetry": 0.02, "isotope": "2H", "quadrupole_coupling_size_MHz": 0.188, "highest_NQR_line_MHz": 0.142}, "H2": {"Vzz_1e21_V_per_m2": 2.77, "asymmetry": 0.05, "isotope": "2H", "quadrupole_coupling_size_MHz": 0.191, "highest_NQR_line_MHz": 0.146}, "H3": {"Vzz_1e21_V_per_m2": 2.79, "asymmetry": 0.02, "isotope": "2H", "quadrupole_coupling_size_MHz": 0.193, "highest_NQR_line_MHz": 0.146}, "H4": {"Vzz_1e21_V_per_m2": 2.79, "asymmetry": 0.03, "isotope": "2H", "quadrupole_coupling_size_MHz": 0.193, "highest_NQR_line_MHz": 0.146}, "H5": {"Vzz_1e21_V_per_m2": 3.19, "asymmetry": 0.16, "isotope": "2H", "quadrupole_coupling_size_MHz": 0.22, "highest_NQR_line_MHz": 0.174}, "H6": {"Vzz_1e21_V_per_m2": 2.67, "asymmetry": 0.05, "isotope": "2H", "quadrupole_coupling_size_MHz": 0.184, "highest_NQR_line_MHz": 0.14}}}, "structure": {"cell": {"a": 7.282, "b": 5.072, "c": 16.967, "beta": 111.45}, "sites": [["Ag", "4e", 0.0609, 0.223, 0.0505], ["C", "4e", 0.1777, 0.0391, 0.8319], ["C", "4e", 0.2211, 0.1149, 0.7544], ["C", "4e", 0.2902, 0.2585, 0.3989], ["C", "4e", 0.3576, 0.7245, 0.5896], ["C", "4e", 0.4447, 0.1392, 0.3657], ["O", "4e", 0.1422, 0.0205, 0.6827], ["O", "4e", 0.2396, 0.6569, 0.0261], ["O", "4e", 0.335, 0.499, 0.6156], ["N", "4e", 0.3601, 0.1957, 0.276], ["H", "4e", 0.0185, 0.0497, 0.8166], ["H", "4e", 0.1898, 0.1033, 0.4018], ["H", "4e", 0.2236, 0.6649, 0.3489], ["H", "4e", 0.3594, 0.16, 0.9624], ["H", "4e", 0.4032, 0.1094, 0.2313], ["H", "4e", 0.4661, 0.572, 0.8777]], "relaxed_in": "r²SCAN+rVV10", "starting_structure": "a measured one from the Crystallography Open Database"}, "ground_state": {"method": "r²SCAN+rVV10", "program": "dft", "energy_above_hull_meV_per_atom": 188, "magnetic_order": "none"}, "notes_on_the_results": {"notes": ["By Löwdin's projections, N's p orbital along the axis of Vzz holds 1.60 electrons, and the two across it 1.24 each on average. These counts move charge from anions to cations, so they compare only between sites with like neighbours, and to about 0.03 electron. In our tests such counts followed large changes of a gradient, but not always those of about 10%.", "Where the asymmetry is near 1, Vzz's sign and axis say little.", "The remaining notes are on the crystal's structure and ground state.", "Its volume ends 8% smaller than in the measured structure from which it began. The calculation leaves out thermal and zero-point expansion."]}, "run_times": {"this_property": ["r²SCAN+rVV10 single point with electric field gradients (64 atoms, 72 k-points): 26 s on 16 vCPUs (AMD EPYC).", "r²SCAN+rVV10 single point (64 atoms, 72 k-points): 43 s on 16 vCPUs (AMD EPYC).", "Together these used 18 vCPU-minutes."]}}